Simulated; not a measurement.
{"fragment": "H", "formula": "H", "covered_by": "O*, 13 in the cell, or 14.3 a nm²", "face": "CoAl(110)", "about": "Part of a network of reactions for the thermal atomic layer deposition of CoAl on itself. The slab was cut from the crystal at rev-vdW-DF2's lattice (a = 2.839 Å), and is 6.2 Å thick, with its lowest 50% of atoms held and Al and Co outermost. It's the face that NiAl and RhAl have lowest in rev-vdW-DF2, and its surface energy is 5% above that of CoAl's own lowest, (210), at the middle of the film's range of chemical potentials. In rev-vdW-DF2's tests of this slab with Cl, CO and an adatom, a finer k-mesh than the energies' moved an energy of adsorption by up to 0.02 eV (0.8%), a wider cell (where the site was the same) by 0.006 eV (0.3%), and more held layers by 0.04 eV (1.9%), where the percentages are of those energies' mean size. The clean slab has no moment in rev-vdW-DF2, but r²SCAN+rVV10 has a magnetic state that is 41 meV an atom lower, which isn't used.", "method": "Plane-wave PAW DFT in our DFT code. rev-vdW-DF2 made the structures and vibrations, from starts that learned potentials proposed, and r²SCAN+rVV10, optB88-vdW and RPBE are single points on those structures. optB88-vdW is close kin to rev-vdW-DF2, so their agreement shows little. RPBE has no dispersion, so it binds large fragments too weakly, to the slab and to each other. A star marks what is adsorbed. Energies are electronic, with no zero-point energy unless they say so. PET-MAD ran with D3 dispersion. The slab is Al32Co32, with its lowest 32 atoms held, in a cell of 0.91 nm² by 22.5 Å, with a dipole correction. Its k-mesh is 2×2 shifted for structures and 3×3 shifted for energies, which are extrapolated from a Gaussian smearing of 0.2 eV. Each energy had a search for lower electronic states. rev-vdW-DF2's also tested for a magnet, and the other methods have spin only where it found one. In a bond or a structure the slab's atoms are marked (s) and the layer's (l), and z is from the slab's highest atom under the layer alone. Atoms count as bonded within 1.22 times the sum of their covalent radii plus 0.1 Å, and hollows of different stacking aren't told apart. Wavenumbers are with the slab held still, so by the reduced mass the stretch of a bond to one of its atoms is too low, by up to about half where that atom is much the lighter. The layer is held still too, so the stretch of a heavy atom's bond to one of its light atoms can be several times too low. The layer's copies are spectators, and whatever the equation names is added to them. Every structure has that same count, which stay whole on the slab but are arranged anew, and its energy is taken against the layer alone, as its own search arranged it, which needn't be the lowest way. What is added can squeeze the spectators into the rest of a small cell, which can cost more than on a wide face at this coverage. Only a metal atom that is added, bare or in a complex, may bond to spectators, and not if one of its ligands is their like. Any other bond to one counts as another species, and so as another step. Whether such a layer would form, or last at a process's temperature, isn't tested here.", "the_layer_alone_in_rev-vdW-DF2": {"copies_by_their_bonds": {"O to 2 Al and 1 Co": 8, "O to 2 Al and 2 Co": 3, "O to 2 Al and 4 Co": 1, "O to 1 Al and 2 Co": 1}, "copies_under_a_slab_atom": 1, "it_rebuilds_the_face": "It moves atoms of the slab by up to about 1.4 Å."}, "known_errors": ["Against 9 binding energies of H, O and small molecules on Ru, Rh and Ir, derived from measurements, the mean absolute error was 0.33 eV (29% of the mean size) in rev-vdW-DF2, 0.49 (43%) in r²SCAN+rVV10, 0.33 (29%) in optB88-vdW and 0.29 (25%) in RPBE. In rev-vdW-DF2, all of them were too strong. RPBE's error is mostly that of NH₃ and two alkanes, which it binds too weakly or not at all. In rev-vdW-DF2, 7 differences between them of over 0.2 eV (0.61 on average) were 25% off, and 100% had the right sign. So rev-vdW-DF2 missed our pass mark (0.2 eV and 25%, with differences under 50% off and 85% right in sign). Trends between faces are barely tested. No measured case had a halogen, a precursor or a large ligand, or was on Mo or a compound.", "That check is of clean faces. Among spectators only two values were checked, water's binding among O on Ru and CO's barrier to burning among O on Rh (with 0.44 of a layer, against the measured 0.5), and the mean absolute error was 0.18 eV (20% of the mean size) in rev-vdW-DF2, 0.33 (37%) in r²SCAN+rVV10, 0.18 (21%) in optB88-vdW and 0.27 (30%) in RPBE. These are too few for a pass.", "A lower arrangement may exist. A fragment that is no step's reactant has seldom had such a start.", "Of 161 random states and tops on covered faces, a search twice as long from another seed found one lower by over 0.1 eV for 29 (18%), by 1.12 eV at most, and only a higher one for 25. It found one for 1 of the 2 that had none.", "In 14 random cases with no spin in the narrower cells, VASP's r²SCAN+rVV10 gave the saddles' heights over their two ends within 0.008 eV of this program's on average (1.0% of their mean size), and 0.04 eV at worst."], "search": "The learned potential PET-MAD relaxed 128 starts, and then 64 changes to the lowest. Some were set aside, as it bonded to a spectator (40 starts); one of the slab's atoms left its site (4 starts); two spectators came within bonding distance (2 starts). Another learned potential relaxed the lowest again. DFT relaxed 1 of the proposed structures.", "reaction": "0.5 H2(g) → H*", "its_energy_eV": {"covered": {"rev-vdW-DF2": -0.31, "r²SCAN+rVV10": -0.48, "optB88-vdW": -0.23, "RPBE": 0.02, "range": "0.50 eV, 192% of their mean size (0.25 eV without RPBE)", "signs": "too near zero to tell"}, "clean": {"rev-vdW-DF2": -0.74, "r²SCAN+rVV10": -0.85, "optB88-vdW": -0.68, "RPBE": -0.6}}, "rise_from_the_clean_face_eV": {"rev-vdW-DF2": 0.42, "optB88-vdW": 0.45, "RPBE": 0.62, "range": "0.20 eV, 40% of their mean size (0.03 eV without RPBE)", "signs": "agree"}, "in_rev-vdW-DF2": {"bonded": "H to 1 Al and 2 Co", "bonded_on_the_clean_face": "H to 2 Co", "bonds_to_the_slab_Å": {"H1–Co(s)": [1.6, 1.61], "H1–Al(s)": [2.02]}, "bader_charge_e": -0.3, "work_function_eV": {"the_layer_alone": 5.88, "with_it": 5.93}, "moment_of_the_cell_μB": {"the_layer_alone": 4.93, "with_it": 1.2}, "wavenumbers_cm-1": "587 1214 1418", "sum_of_the_atoms_moments_without_their_signs_μB": {"about": "Some moments are opposed, so a change in the cell's moment may be one of their order.", "the_layer_alone": 10.9, "with_it": 8.1}, "to_the_nearest_spectators_Å": ["H1–O(l) 2.40", "H1–O(l) 2.48", "H1–O(l) 3.39"], "structure_Å": "H1 0.00 0.00 -2.11; Al(s) 0.78 -1.32 -3.42; Co(s) -0.07 1.03 -3.34; Co(s) 1.46 -0.21 -1.48; O(l) 0.27 0.70 0.17; O(l) -1.63 -1.30 -0.78; O(l) -2.59 1.13 -0.25"}, "doubts": ["Some of these results are doubtful; see the notes after them."], "notes_on_the_results": {"doubts": ["H*, with the layer, moves an atom of the slab by about 1.91 Å, so it doesn't simply lie on the face as that was cut.", "H* has a moment, but r²SCAN+rVV10 would make the whole slab a magnet. So that method ran without spin, and its energy includes rev-vdW-DF2's change with spin, of -0.21 eV.", "H* had the program's warning on its electronic state: unconfirmed state.", "The layer itself may not last. In rev-vdW-DF2 a structure of it in which one of the slab's atoms left its site lay 0.78 eV lower, and was set aside.", "The layer alone has a moment, but r²SCAN+rVV10 would make the whole slab a magnet. So that method ran without spin, and its energy includes rev-vdW-DF2's change with spin, of -0.18 eV."]}, "run_times": ["a search for a fragment's layers with the learned potential PET-MAD (80 atoms): 2,320 s on 16 vCPUs (AMD EPYC).", "anneals by molecular dynamics, and relaxations with a learned potential, and not DFT (77 atoms): 122 s on one shared H100.", "relaxations with a learned potential, and not DFT, 2 runs (77 to 78 atoms): 2 to 4 s each on one shared H100.", "rev-vdW-DF2 relaxation of a slab in our DFT code, 8 runs (77 to 78 atoms): 44 to 469 s each on 16 vCPUs (AMD EPYC, Intel Xeon).", "rev-vdW-DF2 single point on a slab in our DFT code, with a search for lower electronic states, 9 runs (77 to 78 atoms): 23 to 2,083 s each on 16 vCPUs (AMD EPYC, Intel Xeon).", "a search for a fragment's poses with the learned potential PET-MAD (65 atoms): 48 s on 16 vCPUs (AMD EPYC).", "a search for a fragment's poses among spectators with the learned potential PET-MAD (78 atoms): 568 s on 16 vCPUs (AMD EPYC).", "r²SCAN+rVV10 single point on a slab in our DFT code, with a search for lower electronic states, 3 runs (77 to 78 atoms): 105 to 184 s each on 16 vCPUs (AMD EPYC, Intel Xeon).", "optB88-vdW single point on a slab in our DFT code, with a search for lower electronic states, 3 runs (77 to 78 atoms): 147 to 569 s each on 16 vCPUs (AMD EPYC).", "RPBE single point on a slab in our DFT code, with a search for lower electronic states, 3 runs (77 to 78 atoms): 359 to 696 s each on 16 vCPUs (AMD EPYC, Intel Xeon).", "rev-vdW-DF2 force constants of an adsorbate by finite differences in our DFT code (78 atoms): 176 s on 16 vCPUs (Intel Xeon)."]}